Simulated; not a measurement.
{"formula": "Ba3SnS4", "space_group": "Pm-3m", "property": "Mössbauer parameters", "of": {"nucleus": "119Sn"}, "method": {"name": "r²SCAN+rVV10", "program": "dft", "known_error": "In our tests its isomer shifts missed 27 measured ones by 0.12 mm/s on average, and its splittings were typically a quarter off, and too large for tin(II)."}, "notes": ["The parameters are for atoms at rest. Velocities are for the γ ray of 23.87 keV.", "The isomer shift is against CaSnO₃ or SnO₂, from the density at the nucleus by a straight line that is fitted to the measured shifts of 27 sites. How well it ranks similar crystals hasn't been tested.", "The values leave out spin–orbit coupling.", "The remaining notes are on the crystal's structure and ground state.", "With spin–orbit coupling a gap in r²SCAN+rVV10 is usually too narrow, so it needn't be nearer the real one than the gap without."], "caution": "The crystal's structure or ground state is in some doubt; see the notes after the results.", "values": {"sites": {"Sn": {"isomer_shift_mm_per_s": 3.83, "quadrupole_splitting_mm_per_s": 0}}}, "structure": {"cell": {"a": 6.264}, "sites": [["Ba", "3c", 0, 0.5, 0.5], ["Sn", "1a", 0, 0, 0], ["S", "1b", 0.5, 0.5, 0.5], ["S", "3d", 0.5, 0, 0]], "relaxed_in": "r²SCAN+rVV10", "starting_structure": "a calculated one from the Materials Project"}, "ground_state": {"method": "r²SCAN+rVV10", "program": "dft", "energy_above_hull_meV_per_atom": 85, "magnetic_order": "none"}, "notes_on_the_results": {"notes": ["By Löwdin's projections, Sn's valence shell holds 1.88 s and 1.51 p electrons. These counts move charge from anions to cations, so they compare only between sites with like neighbours, and to about 0.03 electron. In a few test crystals an s electron was worth about +3.6 mm/s of shift, and a p electron −0.4.", "The remaining notes are on the crystal's structure and ground state.", "Another structure of this formula, one from OQMD in space group Pmm2, lies 33 meV per atom below the crystal.", "At its size, the gap in r²SCAN+rVV10 is typically 20 to 40% too narrow, by our tests, and can be under half the real one."]}, "run_times": {"this_property": ["r²SCAN+rVV10 single point with electric field gradients (8 atoms, 256 k-points): 23 s on 4 vCPUs (Intel Xeon).", "r²SCAN+rVV10 single point (8 atoms, 256 k-points): 14 s on 4 vCPUs (Intel Xeon).", "Together these used 2.5 vCPU-minutes."]}}